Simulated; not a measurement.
{"step": "SiH2I2* → SiHI2* + H*", "covered_by": "F*, 8 in the cell, or 5.1 a nm²", "face": "IrSi(011)", "about": "Part of a network of reactions for the thermal atomic layer deposition of IrSi on itself. The slab was cut from the crystal at rev-vdW-DF2's lattice (a = 5.556, b = 3.295, c = 6.265 Å), and is 7.4 Å thick, with its lowest 50% of atoms held and Si outermost. In rev-vdW-DF2 it had the lowest surface energy, by only 1 to 3%, of 38 endings of 9 low-index faces that aren't polar, each in its smallest cell, at chemical potentials midway between those of the film's equilibria with its two neighbouring solids. In rev-vdW-DF2's tests of this slab with Cl, CO and an adatom, a finer k-mesh than the energies' moved an energy of adsorption by up to 0.03 eV (1.6%), and more held layers by 0.07 eV (4.1%), where the percentages are of those energies' mean size.", "method": "Plane-wave PAW DFT in our DFT code. rev-vdW-DF2 made the structures and vibrations, from starts that learned potentials proposed, and r²SCAN+rVV10, optB88-vdW and RPBE are single points on those structures. optB88-vdW is close kin to rev-vdW-DF2, so their agreement shows little. RPBE has no dispersion, so it binds large fragments too weakly, to the slab and to each other. A star marks what is adsorbed. Energies are electronic, with no zero-point energy unless they say so. PET-MAD ran with D3 dispersion. The slab is Ir48Si48, with its lowest 48 atoms held, in a cell of 1.57 nm² by 25 Å, with a dipole correction. Its k-mesh is 2×2 shifted for structures and 2×2 shifted for energies, which are extrapolated from a Gaussian smearing of 0.2 eV. Each energy had a search for lower electronic states. rev-vdW-DF2's also tested for a magnet, and the other methods have spin only where it found one. In a bond or a structure the slab's atoms are marked (s) and the layer's (l), and z is from the slab's highest atom under the layer alone. Atoms count as bonded within 1.22 times the sum of their covalent radii plus 0.1 Å, and hollows of different stacking aren't told apart. Wavenumbers are with the slab held still, so by the reduced mass the stretch of a bond to one of its atoms is too low, by up to about half where that atom is much the lighter. The layer is held still too, so the stretch of a heavy atom's bond to one of its light atoms can be several times too low. The layer's copies are spectators, and whatever the equation names is added to them. Every structure has that same count, which stay whole on the slab but are arranged anew, and its energy is taken against the layer alone, as its own search arranged it, which needn't be the lowest way. What is added can squeeze the spectators into the rest of a small cell, which can cost more than on a wide face at this coverage. Only a metal atom that is added, bare or in a complex, may bond to spectators, and not if one of its ligands is their like. Any other bond to one counts as another species, and so as another step. Whether such a layer would form, or last at a process's temperature, isn't tested here. Each reactant and product is at its lowest found, in a cell of its own with the whole layer. But SiH2I2* was sought by landing the free molecule, so a lower form may lie behind a barrier. A path may pass through such a form, and the values still count from the given one.", "the_layer_alone_in_rev-vdW-DF2": {"copies_by_their_bonds": {"F to 1 Si": 8}}, "search": "The learned potential PET-MAD began 18 scans and 40 guesses with the bonds half made, tried tops in 80 further arrangements of the spectators, and refined the lowest. DFT tried 2 of its lowest paths, and a lower one may exist. Moves between sites, of the spectators too, are taken to be faster than the step.", "known_errors": ["Against 15 barriers of small molecules on Ru, Rh, Ir and NiAl, derived from measurements (three are those of functionals that match molecular beams, one of them RPBE), the mean absolute error was 0.41 eV (46% of the mean size) in rev-vdW-DF2, 0.50 (55%) in r²SCAN+rVV10, 0.35 (39%) in optB88-vdW and 0.16 (18%) in RPBE. On average rev-vdW-DF2 put the 7 from the gas 0.56 eV (77%) too low, the 5 splittings on the surface 0.29 eV (31%) too low and the 3 recombinations 0.28 eV (22%) too high. In rev-vdW-DF2, 29 differences between them of over 0.2 eV (0.87 on average) were 58% off, and 86% had the right sign. So rev-vdW-DF2 missed our pass mark (0.2 eV and 25%, with differences under 50% off and 85% right in sign). RPBE met it. Trends between faces are barely tested. No measured case had a halogen, a precursor or a large ligand, or was on Mo or a silicide.", "That check is of clean faces. Among spectators only two values were checked, water's binding among O on Ru and CO's barrier to burning among O on Rh (with 0.44 of a layer, against the measured 0.5), and the mean absolute error was 0.18 eV (20% of the mean size) in rev-vdW-DF2, 0.33 (37%) in r²SCAN+rVV10, 0.18 (21%) in optB88-vdW and 0.27 (30%) in RPBE. These are too few for a pass.", "A lower arrangement may exist. A fragment that is no step's reactant has seldom had such a start.", "Of 161 random states and tops on covered faces, a search twice as long from another seed found one lower by over 0.1 eV for 29 (18%), by 1.12 eV at most, and only a higher one for 25. It found one for 1 of the 2 that had none.", "In 14 random cases with no spin in the narrower cells, VASP's r²SCAN+rVV10 gave the saddles' heights over their two ends within 0.008 eV of this program's on average (1.0% of their mean size), and 0.04 eV at worst."], "outcome": "The top is a saddle that was converged on DFT's forces, with a negative curvature along its mode. DFT relaxations from its two sides gave the structures before and after it. Those could stop at 0.05 eV/Å, so either may be a shelf and no true minimum. The saddle's mode hardly changes the reacting Si–H distance, so it's mainly another motion, such as a turn, a slide or an approach to the slab.", "top_above_the_reactants_eV": {"covered": {"rev-vdW-DF2": 0.1, "r²SCAN+rVV10": 0.07, "optB88-vdW": 0.15, "RPBE": 0.02, "range": "0.13 eV, of values near zero (0.08 eV without RPBE)"}}, "top_above_the_free_molecule_eV": {"covered": {"rev-vdW-DF2": -0.8, "r²SCAN+rVV10": -0.92, "optB88-vdW": -0.87, "RPBE": 0.59, "range": "1.51 eV, 190% of their mean size (0.12 eV without RPBE)", "signs": "differ, but only by RPBE's"}, "clean": {"rev-vdW-DF2": -0.73, "r²SCAN+rVV10": -0.83, "optB88-vdW": -0.72, "RPBE": 0.25}}, "top_above_the_products_eV": {"covered": {"rev-vdW-DF2": 1.82, "r²SCAN+rVV10": 2.09, "optB88-vdW": 1.6, "RPBE": 1.42, "range": "0.67 eV, 39% of their mean size (0.49 eV without RPBE)"}, "clean": {"rev-vdW-DF2": 1.76, "r²SCAN+rVV10": 2.08, "optB88-vdW": 1.58, "RPBE": 1.57}}, "reaction_energy_eV": {"covered": {"rev-vdW-DF2": -1.72, "r²SCAN+rVV10": -2.02, "optB88-vdW": -1.45, "RPBE": -1.4, "range": "0.62 eV, 38% of their mean size (0.57 eV without RPBE)", "signs": "agree"}}, "rise_of_the_top_from_the_clean_face_eV": {"rev-vdW-DF2": -0.08, "r²SCAN+rVV10": -0.09, "optB88-vdW": -0.15, "RPBE": 0.34, "range": "0.49 eV, 297% of their mean size (0.07 eV without RPBE)", "signs": "differ, but only by RPBE's"}, "rates": {"about": "By transition-state theory, at kT/h over the highest in free energy of the top and the two sides, with no tunnelling, diffusion or count of equivalent paths. Where two fragments meet, a constant is per site, and is to be multiplied by both coverages. The adsorbate's atoms vibrate harmonically on a rigid slab, with imaginary modes and those under 50 cm⁻¹ raised to that, which understates the entropy of what is loosely bound. They leave out the layer's own vibrations and the entropy of its arrangements.", "°C": [200, 300, 400], "forward": {"rev-vdW-DF2_zero_point_change_to_the_top_eV": -0.04, "rev-vdW-DF2_prefactor_over_the_top_at_300_°C_per_s": "1.6e+12", "log10_rate_constant_per_s": {"rev-vdW-DF2": [11.5, 11.6, 11.7], "r²SCAN+rVV10": [11.8, 11.9, 12.0], "optB88-vdW": [11.1, 11.3, 11.4], "RPBE": [12.4, 12.4, 12.3], "range": [1.3, 1.1, 0.9], "range_without_RPBE": [0.7, 0.6, 0.6]}}, "backward": {"rev-vdW-DF2_zero_point_change_to_the_top_eV": -0.03, "rev-vdW-DF2_prefactor_over_the_top_at_300_°C_per_s": "8.4e+12", "log10_rate_constant_per_s": {"rev-vdW-DF2": [-6.1, -2.8, -0.5], "r²SCAN+rVV10": [-9.1, -5.2, -2.5], "optB88-vdW": [-3.8, -0.8, 1.2], "RPBE": [-1.9, 0.7, 2.5], "range": [7.2, 5.9, 5.0], "range_without_RPBE": [5.3, 4.4, 3.7]}}, "from_the_gas": {"about": "Of an ideal gas that is trapped at every collision, and then either leaves or takes this step, on 15 sites a nm². It assumes a free way to where the path begins, which may be a ready hole in the layer, so the real chance may be orders of magnitude lower.", "collisions_per_site_and_s_at_10_Pa": [4800.0, 4400.0, 4000.0], "log10_chance_per_collision_if_the_way_in_is_free": {"rev-vdW-DF2": [0.0, 0.0, 0.0], "r²SCAN+rVV10": [0.0, 0.0, 0.0], "optB88-vdW": [0.0, 0.0, 0.0], "RPBE": [-11.6, -10.3, -9.4], "range": [11.6, 10.3, 9.4], "range_without_RPBE": [0.0, 0.0, 0.0]}}}, "in_rev-vdW-DF2": {"apart": {"SiH2I2*": "I to 1 Ir (×2)", "H*": "H to 1 Ir", "SiHI2*": "I to 1 Ir; Si to 2 Ir; I to 2 Ir"}, "along_the_path": {"before": {"eV_against_the_top_on_the_structures_mesh": -0.02, "parting_Si2–H3_Å": 1.58, "bonded": "I to 1 Ir; H to 1 Ir"}, "top": {"eV_against_the_top_on_the_structures_mesh": 0.0, "parting_Si2–H3_Å": 1.62, "bonded": "I to 1 Ir; H to 1 Ir"}, "after": {"eV_against_the_top_on_the_structures_mesh": -0.66, "parting_Si2–H3_Å": 2.11, "bonded": "I to 1 Ir; Si to 1 Ir; H to 2 Ir"}}, "at_the_top": {"bonds_to_the_slab_Å": {"I1–Ir(s)": [2.9], "H3–Ir(s)": [1.78]}, "own_bonds_Å": {"I1–Si2": 2.5, "Si2–H3": 1.62, "Si2–H4": 1.48, "Si2–I5": 2.42}, "bader_charge_e": 0.45, "bader_charges_e": {"I1": -0.22, "Si2": 2.07, "H3": -0.46, "H4": -0.56, "I5": -0.38}, "work_function_eV": {"the_layer_alone": 6.68, "with_it": 5.81}, "wavenumbers_cm-1": "18i 36 37 53 68 87 105 284 386 460 657 713 939 1499 2238", "to_the_nearest_spectators_Å": ["Si2–F(l) 2.95", "Si2–F(l) 3.16", "I1–F(l) 3.18"], "structure_Å": "I1 0.00 0.00 2.05; Si2 -1.68 -1.84 2.25; H3 -1.72 -2.46 0.76; H4 -2.92 -1.26 2.78; I5 -0.95 -3.73 3.57; Ir(s) -0.66 0.70 -0.68; Ir(s) -2.31 -1.80 -0.78; F(l) -4.25 -3.14 1.63; F(l) -3.33 0.76 1.60; F(l) -0.30 3.14 1.62"}}, "notes": ["In RPBE the reactant lies above the free molecule at this structure, so barriers and rates from that state mean little there."], "doubts": ["The barrier to getting through the layer from the gas has no estimate here, and may be what limits this step.", "Some of these results are doubtful; see the notes after them."], "notes_on_the_results": {"doubts": ["On PET-MAD 10 of 56 starts of SiH2I2* broke up, so it may split where it reaches the slab, as most of those starts put it in a ready hole in the layer. Its state is only the lowest that stayed whole.", "In rev-vdW-DF2 2 of 5 starts of SiHI2* on the clean face didn't stay as they were. The lowest of those became SiHI* + I*, 0.56 eV below the given state, which may be short-lived."]}, "run_times": ["a search for a fragment's layers with the learned potential PET-MAD (120 atoms): 2,787 s on 16 vCPUs (AMD EPYC).", "anneals by molecular dynamics, and relaxations with a learned potential, and not DFT (104 atoms): 129 s on one shared H100.", "relaxations with a learned potential, and not DFT (104 atoms): 2 s on one shared H100.", "rev-vdW-DF2 relaxation of a slab in our DFT code, 2 runs (104 atoms): 118 to 178 s each on 16 vCPUs (AMD EPYC, Intel Xeon).", "rev-vdW-DF2 single point on a slab in our DFT code, with a search for lower electronic states, 4 runs (104 to 109 atoms): 55 to 526 s each on 16 vCPUs (AMD EPYC, Intel Xeon).", "a search for a fragment's poses with the learned potential PET-MAD (101 atoms): 644 s on 16 vCPUs (AMD EPYC).", "a search for a step's saddles with the learned potential PET-MAD, 2 runs (101 to 109 atoms): 825 to 2,024 s each on 16 vCPUs (AMD EPYC).", "a search for a fragment's poses among spectators with the learned potential PET-MAD (109 atoms): 515 s on 16 vCPUs (Intel Xeon).", "rev-vdW-DF2 search for a saddle and its ends in our DFT code, with the learned potential PET-MAD choosing the steps (109 atoms): 799 s on 16 vCPUs (AMD EPYC).", "r²SCAN+rVV10 single point on a slab in our DFT code, with a search for lower electronic states, 2 runs (104 to 109 atoms): 221 to 286 s each on 16 vCPUs (Intel Xeon).", "optB88-vdW single point on a slab in our DFT code, with a search for lower electronic states, 2 runs (104 to 109 atoms): 50 to 58 s each on 16 vCPUs (AMD EPYC, Intel Xeon).", "RPBE single point on a slab in our DFT code, with a search for lower electronic states, 2 runs (104 to 109 atoms): 77 to 82 s each on 16 vCPUs (Intel Xeon).", "rev-vdW-DF2 force constants of an adsorbate by finite differences in our DFT code (109 atoms): 895 s on 16 vCPUs (Intel Xeon)."]}